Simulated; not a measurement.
{"formula": "GaN", "space_group": "F-43m", "property": "the optical frequencies, with the atoms that move in each", "method": {"name": "lattice dynamics at Γ, starting from the crystal as relaxed in PBE0", "program": "our DFT code", "run_in": "PBE0", "as_run": ["Our DFT code calculated the vibrations at Γ by perturbation theory in PBE0, for the relaxed crystal."], "in_general": "The harmonic frequencies at the zone centre of the primitive cell are calculated in the ground state's own method and magnetic order, for a metal or an insulator. They leave out the longitudinal shift, anharmonicity and the rest of the zone, so they can't show that a crystal is stable. Against 15 or more crystals' measurements, r²SCAN's and HSE06's highest frequency was typically 2 or 3% off, more if soft. Our DFT code gives the force constants, or VASP the forces on displaced atoms, from which our own scripts take them. The scripts impose the crystal's symmetry and the acoustic sum rule, and find the modes."}, "notes": ["Our DFT code calculated the vibrations at Γ by perturbation theory in PBE0, for the relaxed crystal."], "structure": {"cell": {"a": 4.497}, "sites": [["Ga", "4a", 0, 0, 0], ["N", "4c", 0.25, 0.25, 0.25]], "relaxed_in": "PBE0", "starting_structure": "a calculated one from the Open Quantum Materials Database"}, "values": {"lowest_optical_vibration_at_Γ_in_cm⁻¹": 551, "highest_vibration_at_Γ_without_the_longitudinal_shift_in_cm⁻¹": 551}, "notes_on_the_results": {"notes": ["Optical vibrations at Γ in cm⁻¹: 551 (×3). Its kinetic energy is 83% N and 17% Ga. In a polar crystal these are the transverse frequencies.", "Each element's frequency in cm⁻¹, if one of its atoms moved in every primitive cell, all in step, with the other atoms held, as a root mean square over sites and directions: Ga 225 and N 503. That leaves out the forces between an atom and its own copies, the nearest 3.2 Å away, so an atom that moved alone could be far faster. The root mean square of all the frequencies at Γ, with the three acoustic ones as zero, is 390 cm⁻¹."]}, "run_times": {"this_calculation": ["Our DFT code, PBE0 DFPT Γ-point phonons with their ground state (2 atoms, 9×9×9 k-mesh): 38 s on 16 vCPUs (AMD EPYC)."]}}